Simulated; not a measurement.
{"formula": "BaV(SO4)2", "space_group": "R-3", "property": "magnetic ground state among collinear orders", "method": {"name": "r²SCAN+U (U = 1 eV on V)", "program": "dft", "known_error": "On oxides and halides with a U in our tests, it told rightly whether a magnet has a net moment or is an antiferromagnet in 158 of 184, missed measured ordered moments by 0.3 μB on average, and gave an order to 10 of 11 that really have none. Its competing phases and elements may have used any of our builds. Put on one zero, their energies agreed within 0.13 meV per atom in nine of ten, but about one magnetic run in fifty ended in another state."}, "notes": ["The moments are spins alone, and a site's is that within a sphere whose radius is about 0.4 of its atom's shortest bond.", "In our tests on oxides, the gap in r²SCAN with a U missed measured ones by 0.5 eV on average, and was about as often too wide as too narrow."], "caution": "Some of these results are doubtful; see the notes after them.", "structure": {"cell": {"a": 4.932, "c": 22.141}, "sites": [["Ba", "3a", 0, 0, 0], ["V", "3b", 0, 0, 0.5], ["S", "6c", 0, 0, 0.2449], ["O", "6c", 0, 0, 0.312], ["O", "18f", 0.0133, 0.2922, 0.2246]], "relaxed_in": "r²SCAN+U (U = 1 eV on V)", "starting_structure": "a calculated one from the Alexandria database"}, "values": {"magnetic_order": "ferromagnetic", "kind_of_order_is_decided_in_this_method": false, "net_moment_μB_per_formula_unit": 3.0, "magnetisation_T": 0.22, "site_moments_μB": {"V": 2.32}, "list_of_orders": [{"order": "parallel spins", "energy_meV_per_magnetic_atom": 0}, {"order": "spins opposed in none of the V–V pairs at 4.93 Å and all at 7.91 Å", "energy_meV_per_magnetic_atom": 0.0}, {"order": "spins opposed in 2/3 of the V–V pairs at 4.93 Å and 1/3 at 7.91 Å", "energy_meV_per_magnetic_atom": 0.6}, {"order": "spins opposed in 2/3 of the V–V pairs at 4.93 Å and 2/3 at 7.91 Å", "energy_meV_per_magnetic_atom": 0.6}]}, "ground_state": {"method": "r²SCAN+U", "program": "dft", "energy_above_hull_meV_per_atom": 44}, "notes_on_the_results": {"notes": ["By their coarse meshes of k-points, the list's energies can be several meV off.", "The lowest orders that were compared lie within 1 meV per magnetic atom of each other, so in this method the crystal would order only below about 10 K, if at all, unless other pairs of spins couple more strongly.", "The magnetic order is undecided, since the lowest states are too close to rank with confidence. One of them has opposed spins and no net moment, and the values are for another.", "This is the lowest state found from five collinear starts. The list's distances and energies, per V, are from rougher runs with fewer k-points, on the structure relaxed from parallel spins. With the full k-points, and relaxed only where that promised a gain, the best other state lies within 0.1 meV per V of it. The list leaves out the state without moments, which lies at +3179."]}}